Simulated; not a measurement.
{"formula": "ScRu5Ga4", "space_group": "P4/mmm", "property": "optical response and colour of a metal", "method": {"name": "r²SCAN", "program": "dft", "known_error": "In our tests on 21 metals, its reflectance near 633 nm missed the measured one by 4 percentage points in the median, but by 19 to 28 in copper, TiN and AuAl₂, and in an earlier test by 38 in VN."}, "notes": ["The spectrum is that of independent particles, without local fields or spin–orbit coupling. The free electrons' damping isn't calculated, but taken as 0.1 eV. The transitions between bands are smeared by 0.1 eV, and their lifetimes, which would smooth peaks and dips, are left out.", "A reflectance is a flat surface's at normal incidence, and the colour is that of its mirror reflection in daylight. They and ε are means over polarisations. The film is free-standing and has that mean ε, and the sunlight is AM1.5G. The sphere is far smaller than the wavelength, and a value for a range is a mean over photon energy. The dip is the lowest clear local minimum from 390 to 750 nm, and its place is only rough.", "These are the figures of the magnetic order that is given, and can change much with that order. The plasma energy and colour can be far off if the moments are false.", "The lowest plasmon is taken as the first energy at which ε₁ rises through zero with an ε₂ under 2, or under 5 if that zero is sharp. The strongest peak of energy loss can lie far higher. Over 8 eV ε₁ often grazes zero, so the plasmon can be many eV wide, and another zero could have counted. Its energy hasn't been tested against measurement."], "caution": "The crystal's structure or ground state is in some doubt; see the notes after the results.", "structure": {"cell": {"a": 3.059, "c": 15.034}, "sites": [["Sc", "1a", 0, 0, 0], ["Ru", "1d", 0.5, 0.5, 0.5], ["Ru", "2h", 0.5, 0.5, 0.1117], ["Ru", "2h", 0.5, 0.5, 0.3046], ["Ga", "2g", 0, 0, 0.2051], ["Ga", "2g", 0, 0, 0.4018]], "relaxed_in": "r²SCAN", "starting_structure": "a calculated one from the Alexandria database"}, "values": {"unscreened_plasma_energy_of_free_electrons_eV": 5.98, "least_unscreened_plasma_energy_over_polarisations_eV": 4.91, "polarisation_of_plasmon_and_onset": "across c", "lowest_plasmon_eV": 20.23, "interband_onset_eV": null, "reflectance_percent": {"450 nm": 42, "550 nm": 38, "633 nm": 33, "650 nm": 36}, "permittivity_at_633_nm": {"ε1": 1.4, "ε2": 7.3}, "dip_in_reflectance": {"wavelength_nm": 620, "reflectance_percent": 33}, "interband_ε2": {"0.5 eV": 63, "0.75 eV": 26, "1 eV": 16, "1.25 eV": 7.9, "1.5 eV": 6.0, "2 eV": 7.2, "3 eV": 14, "5 eV": 8.4}, "colour_CIELAB": {"L*": 68, "a*": -3, "b*": -6, "C*": 6}, "sunlight_absorbed_by_an_opaque_piece_percent": 39, "daylight_through_a_10_nm_film_percent": 40, "width_of_hyperbolic_range_eV": 0.0, "absorption_of_a_small_sphere_in_water_um2_per_um3": {"400 to 700 nm": 16, "700 to 1350 nm": 8.8}, "mean_interband_ε2_from_800_to_2500_nm": 20}, "ground_state": {"method": "r²SCAN", "program": "dft", "energy_above_hull_meV_per_atom": 70, "magnetic_order": "ferromagnetic", "kind_of_order_is_decided_in_this_method": false}, "notes_on_the_results": {"notes": ["The free electrons' plasma energy is 5.98 eV (6.5 across c and 4.9 along c). The plasmon is given for light polarised across c, where the crystal conducts best. That polarisation's ε₁ first rises through zero at 1.87 eV, but with an ε₂ of 6.3 that is too damped to count as a plasmon. The lowest zero that is sharp, or has little loss, is the plasmon at 20.23 eV.", "Up to 8 eV, the mean ε₂ of the transitions between bands has local peaks of 14 at 3.0 eV and 9.2 at 6.9 eV. For light polarised across c, the ε₂ of the transitions between bands is already over 1 at 0.3 eV, the lowest energy that is looked at, so no onset is given. A clear window, in which it stays under 1 just above the plasmon, is looked for only where the plasmon lies under 5 eV.", "At 633 nm, by axis, ε is 2.3 + 6.4i across c and −0.33 + 9.0i along c. Depending on the polarisation, it reflects 29% across c and 41% along c, a contrast of 12 points.", "Between 0.5 and 5 eV, a small sphere of it in water absorbs with its most prominent peak at 1.82 eV, where its cross-section for each volume is 25 μm² per μm³ and ε is −1.3 + 6.7i for the polarisation that absorbs most. By 5 eV that cross-section has risen further, to 59. The sphere's plasmon needs ε₁ near −3.5 and a small ε₂.", "From 4.23 eV to 4.95 eV, ε₁ is negative for one polarisation and positive for another, and that is the widest of several such stretches. But to count as hyperbolic it has to be larger in size than ε₂ in both, and no such range is 0.05 eV wide. Within that stretch it comes nearest at 4.55 eV, where ε is −0.95 + 11i across c and 0.97 + 10i along c.", "The remaining notes are on the crystal's structure and ground state.", "The magnetic order is undecided, since the lowest states are too close to rank with confidence. DFT often gives a metal weak moments that the real one lacks, so this one's may not be real."]}, "run_times": {"this_property": ["r²SCAN single point with independent-particle optics (10 atoms, 676 k-points, 338-point k-mesh for the optics, 148 bands, k·p interpolation between the k-points, spin-polarised): 92 s on 16 vCPUs (AMD EPYC)."]}}